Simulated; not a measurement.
{"formula": "Co2Ta11Se8", "space_group": "Pnnm", "property": "band gap", "method": {"name": "HSE06, without phonons or spin–orbit coupling", "program": "dft", "known_error": "In our tests HSE06 left no gap in two magnets that are measured to have one of about 1 eV or more."}, "notes": ["The calculation keeps the crystal's symmetry, so it could miss a gap that needs orbitals or charges to order, or atoms to pair.", "Spin–orbit coupling, which is left out, can open a gap in a partly filled 4d or 5d shell.", "The remaining notes are on the crystal's structure and ground state.", "r²SCAN can give a metal moments that are too large, or that the real one lacks, and can choose the wrong order."], "structure": {"cell": {"a": 12.085, "b": 19.649, "c": 3.419}, "sites": [["Co", "4g", 0.0927, 0.1275, 0], ["Ta", "2a", 0, 0, 0], ["Ta", "4g", 0.0518, 0.7572, 0], ["Ta", "4g", 0.3217, 0.5522, 0], ["Ta", "4g", 0.3252, 0.1458, 0], ["Ta", "4g", 0.3463, 0.7124, 0], ["Ta", "4g", 0.4371, 0.3842, 0], ["Se", "4g", 0.1113, 0.5539, 0], ["Se", "4g", 0.205, 0.9441, 0], ["Se", "4g", 0.2847, 0.2841, 0], ["Se", "4g", 0.4598, 0.8256, 0]], "relaxed_in": "r²SCAN", "starting_structure": "a calculated one from the Materials Project"}, "values": {"band_gap_eV": 0.0}, "ground_state": {"method": "r²SCAN", "program": "dft", "energy_above_hull_meV_per_atom": 2, "band_gap_eV": 0.0, "band_gap_with_spin_orbit_eV": 0.0, "magnetic_order": "antiferromagnetic"}, "run_times": {"this_property": ["HSE06 single point with band energies, 2 runs (84 atoms, 4 k-points, bands at 3 k-points, spin-polarised): 17 to 20 min each on 32 vCPUs (Intel Xeon).", "PBEsol+U single point, 7 runs (84 atoms, 4 k-points, spin-polarised): 36 to 50 s each on 16 vCPUs (AMD EPYC), summing to 4.7 min.", "PBEsol+U search for the lowest filling of the orbitals (84 atoms, 4 k-points, spin-polarised, light settings): 8.6 min on 16 vCPUs (AMD EPYC).", "Together these used 23 vCPU-hours."]}}